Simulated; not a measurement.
{"formula": "TmNi2B2C", "space_group": "I4/mmm", "property": "surface energy and work function", "of": {"face": "(0 0 1)", "terminations": ["TmC, with B at 1.49 Å beneath it as cut", "B, with 2 Ni at 1.14 Å beneath it as cut"]}, "method": {"name": "r²SCAN on a slab", "program": "our DFT code", "known_error": "In our r²SCAN tests, work functions were 0.2 eV too low on average and up to 0.7 (37 faces of 16 crystals), and five elements' mean surface energies within 21% of measurement; compounds' are untested."}, "notes": ["The slab has no spin, so any moment that Ni would take up at the face is left out.", "The surface stress is rough: in our test on one face of a metal, it went from 0.8 to 1.9 N/m with the mesh and the thickness.", "The slab's two sides differ, so its energy and stress are their means, and any pair of numbers is in the order of the terminations.", "The slab is bare and stoichiometric. A learned potential (PET-OMat) chose its cut and starting positions, from which r²SCAN relaxed it, with its middle held. A reconstruction may have been missed, and no other thickness was tried.", "The remaining notes are on the crystal's structure and ground state.", "Tm is calculated as trivalent, with its 4f electrons held in the core, so their moment and levels are left out. Its PAW file is pslibrary's, regenerated with an added f projector that was set by agreement with VASP."], "values": {"mean_surface_energy_J_per_m2": 2.11, "work_function_eV": [3.19, 5.6], "mean_tensile_surface_stress_averaged_over_directions_N_per_m": 0.5, "outer_atoms_move_out_from_slab_middle_A": [{"Tm": -0.09, "C": 0.03}, {"B": -0.31}]}, "structure": {"cell": {"a": 3.464, "c": 10.494}, "sites": [["Tm", "2a", 0, 0, 0], ["Ni", "4d", 0, 0.5, 0.25], ["B", "4e", 0, 0, 0.3582], ["C", "2b", 0, 0, 0.5]], "relaxed_in": "r²SCAN", "starting_structure": "a calculated one from the Materials Project", "slab": {"atoms": 18, "thickness_A": 15.7, "surface_cell": {"a": 3.46, "b": 3.46, "gamma": 90.0}}}, "ground_state": {"method": "r²SCAN", "program": "our DFT code", "energy_above_hull_meV_per_atom": 0, "magnetic_order_without_4f_moments": "none"}, "notes_on_the_results": {"notes": ["The cut breaks 33.3 Tm–Ni (3.14 Å) and 8.3 B–C (1.49 Å) bonds per nm², besides 33.3 Tm–B (2.87 Å) contacts, for the two new faces together."]}, "run_times": {"this_property": ["The learned potential PET-OMat, first guess at the structure, which DFT may not use (6 atoms): 7 s on 4 vCPUs (AMD EPYC).", "The learned potential PET-OMat, screening and relaxations of candidate slabs, 3 runs (at most 112 atoms): from 42 s (1 face) to 3.4 min (12 faces) on 16 vCPUs (AMD EPYC), summing to 5.0 min.", "Our DFT code, r²SCAN relaxation in a fixed cell, 4 runs (cell with vacuum): from 23 s (18 atoms, 121 k-points, 5 steps) to 3.2 min (60 atoms, 42 k-points, 5 steps) on 16 vCPUs (Intel Xeon), summing to 6.6 min.", "Our DFT code, r²SCAN single point, 5 runs: from 20 s (18 atoms, 256 k-points, cell with vacuum) to 3.2 min (60 atoms, 80 k-points, cell with vacuum) on 16 vCPUs (Intel Xeon), summing to 7.3 min.", "Our DFT code, r²SCAN single point, 3 runs (6 atoms): from 63 s (3,328 k-points) to 2.4 min (3,600 k-points) on 4 vCPUs (Intel Xeon), summing to 5.0 min.", "Together these used 5.4 vCPU-hours.", "These runs were for 4 cuts of its faces together."]}}